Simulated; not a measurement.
{"reaction": "InH2(NCO) → InH2 + NCO", "what": "Loss of NCO from dihydrido(isocyanato)indium as a radical, in the gas", "ligands": {"NCO": "isocyanato"}, "about": "Each species is calculated as one uncharged molecule in vacuum, in its lowest form found, whatever its form in a real solid, liquid or vapour. Molecules are chosen to fill series, and some have never been made.", "series": ["Loss of NCO from MH2(NCO) as a radical, in the gas", "Loss of X from InH2X as a radical, in the gas", "Loss of NCO from In(NCO)Z2 as a radical, in the gas"], "method": {"program": "The DFT code, in Gaussian basis sets, with all electrons and scalar relativity (X2C).", "structures": "Shapes, conformers and spins were searched with the learned potential OrbMol-v2. The lowest few of each spin were then relaxed in PBE0-D3(BJ), which also gave the harmonic vibrations. That used x2c-TZVPPall on C and H, and the energies' basis on other atoms.", "energies": "Single points on those structures, each with a search for lower electronic states, in x2c-TZVPPall (quadruple zeta from K on) with added diffuse functions, and with no counterpoise correction. Open shells are unrestricted, and so is a singlet where that lowers it. Each species has the spin that is lowest in ωB97M-V, which is the main method. ωB97M(2) is a double hybrid.", "CCSD(T)": "On restricted Hartree–Fock orbitals, in x2c-TZVPPall, plus MP2's change on going to x2c-QZVPPall with added diffuse functions. Hf to Hg instead have cc-pwCVTZ-PP and cc-pwCVQZ-PP, with core potentials. The valence is correlated, with any shells just under it, and the rest is frozen. It isn't extrapolated to a complete basis.", "thermal_terms": "An ideal gas at 1 bar, of rigid rotors with PBE0-D3(BJ)'s unscaled harmonic vibrations. The entropy of modes under about 100 cm⁻¹ is damped by Grimme's formula. Only one conformer counts, so entropies and free energies of floppy molecules are rough. All the methods share these terms, and the spin–orbit shift.", "charges_and_bond_orders": "Intrinsic charges and spin populations come from the DFT code's own form of intrinsic atomic orbitals, and bond orders are Wiberg–Mayer indices in similar orbitals.", "spin_orbit_coupling": "Its shift is that of self-consistent two-component PBE0, in a triple-zeta basis with spin–orbit core potentials on heavy atoms. A light degenerate radical has its first-order lowering instead, and a free F, Cl or Br atom has its hydride's shift plus that lowering (an atom's from the DFT code's built-in PBE atom)."}, "check_against_measurements": "This reaction counts as unchecked, as the check had too few cases like it. On 36 measured main-group bond enthalpies (nearly all to H, halogens or alkyls, and none of them to Ga or In), ωB97M-V is off by a mean of 10 kJ/mol (3.1%), and passes the marks that were set beforehand.", "check_of_the_search": "Of 139 random reactions that were searched again, with 2.5 times the effort and other random starts, 0 of 263 species and 2 of 32 saddles came out over 4 kJ/mol lower. The largest fall in a barrier was 41 kJ/mol (13%). The reaction enthalpies moved by a mean of 0.1 kJ/mol (0.04%). That leaves out 1 whose repeat hadn't ended.", "products_less_reactants": {"enthalpy_at_298_K_kJ_per_mol": {"ωB97M-V": 395.2, "PBE0-D3(BJ)": 388.9, "r²SCAN-D4": 381.0, "ωB97M(2)": 401.9, "CCSD(T)": 396.7}, "agreement": "The 5 values agree on its sign. They span 21 kJ/mol, or 5% of ωB97M-V's.", "its_parts_kJ_per_mol": {"ωB97M-V electronic energy": 408.2, "spin–orbit shift": -0.9, "PBE0-D3(BJ) zero-point energy": -15.3, "heating to 298 K": 3.2}, "PBE0-D3(BJ)_entropy_at_298_K_J_per_mol_K": 144, "ωB97M-V_Gibbs_energy_at_1_bar_kJ_per_mol": {"298 K": 352, "500 K": 322, "700 K": 292}, "D3(BJ)_dispersion's_part_of_PBE0's_value_kJ_per_mol": 4.3}, "the_broken_bond_in_PBE0-D3(BJ)": {"ligand": "NCO", "distances_Å": {"In–N": 2.048}, "bond_order": 0.73, "relaxed_force_constant_N_per_m": 225, "ligand's_intrinsic_charge_e": -0.52, "ligand's_Bader_charge_e": -0.69, "electronic_energy_to_part_the_unrelaxed_fragments_kJ_per_mol": 411, "their_relaxation_afterwards_kJ_per_mol": {"the rest": -9, "the ligand": -2}}, "ceilings_on_the_rate": {"method": "A rough ceiling, as no path was searched: the equilibrium constant, times the rate at which the two products would rejoin if every collision of hard spheres 5 Å across did so, and at most kT/h. A barrier to rejoining, a change of spin or the need to line up makes the real rate lower, perhaps by powers of ten. It's the forward rate alone, in the high-pressure limit, so a small molecule at a reactor's pressure can be far slower, and a surface far faster. The rates aren't checked against measurements, and an error of 10 kJ/mol changes one 8-fold at 300 °C. The methods share their entropies, whose error can be tenfold too, and isn't in the spread.", "200 °C": {"log10_of_the_rate_per_s": {"ωB97M-V": -26.1, "PBE0-D3(BJ)": -25.4, "r²SCAN-D4": -24.6, "ωB97M(2)": -26.9, "CCSD(T)": -26.3}, "spread_across_methods_in_powers_of_ten": 2.3, "in_ωB97M-V": {"set_by": "the products' parting", "ΔH_kJ_per_mol": 394, "log10_of_the_prefactor_of_exp(−ΔH/RT)_per_s": 17.4}}, "300 °C": {"log10_of_the_rate_per_s": {"ωB97M-V": -18.5, "PBE0-D3(BJ)": -18.0, "r²SCAN-D4": -17.2, "ωB97M(2)": -19.1, "CCSD(T)": -18.7}, "spread_across_methods_in_powers_of_ten": 1.9, "in_ωB97M-V": {"set_by": "the products' parting", "ΔH_kJ_per_mol": 394, "log10_of_the_prefactor_of_exp(−ΔH/RT)_per_s": 17.4}}, "400 °C": {"log10_of_the_rate_per_s": {"ωB97M-V": -13.2, "PBE0-D3(BJ)": -12.7, "r²SCAN-D4": -12.1, "ωB97M(2)": -13.7, "CCSD(T)": -13.3}, "spread_across_methods_in_powers_of_ten": 1.6, "in_ωB97M-V": {"set_by": "the products' parting", "ΔH_kJ_per_mol": 393, "log10_of_the_prefactor_of_exp(−ΔH/RT)_per_s": 17.3}}}, "species": [{"species": "InH2(NCO)", "name": "dihydrido(isocyanato)indium", "formula": "CH2InNO", "spin": "singlet", "starts_relaxed": {"by the learned potential": 24, "by DFT, until clearly higher": 3}, "in_PBE0-D3(BJ)": {"bonds_to_the_centre": [{"ligand": "H", "count": 2, "distances_Å": {"In–H": 1.702}, "bond_order": 0.93, "relaxed_force_constant_N_per_m": 207, "ligand's_intrinsic_charge_e": -0.17}, {"ligand": "NCO", "count": 1, "distances_Å": {"In–N": 2.048}, "bond_order": 0.73, "relaxed_force_constant_N_per_m": 225, "ligand's_intrinsic_charge_e": -0.52}], "angles_degrees": {"H–In–H": [136], "H–In–N": [111, 113]}, "centre's_charge_e": {"intrinsic": 0.85, "Bader": 1.32}, "dipole_moment_D": 3.95, "highest_filled_level_eV": -8.02, "orbital_gap_eV": 5.9, "zero_point_energy_kJ_per_mol": 65.4, "entropy_at_298_K_J_per_mol_K": 322, "strongest_harmonic_infrared_bands_[cm⁻¹,km/mol]": [[398, 116], [549, 112], [578, 116], [1894, 156], [2329, 1496]], "atoms_Å": "In 0.000 0.000 0.000; H -0.514 0.841 -1.387; H 1.458 -0.702 0.541; O -2.075 -1.101 3.469; C -1.779 -0.671 2.421; N -1.535 -0.209 1.340"}}, {"species": "InH2", "name": "indium dihydride", "formula": "H2In", "spin": "doublet", "⟨S²⟩_in_ωB97M-V": 0.753, "starts_relaxed": {"by the learned potential": 8, "by DFT, until clearly higher": 3}, "in_PBE0-D3(BJ)": {"bonds_to_the_centre": [{"ligand": "H", "count": 2, "distances_Å": {"In–H": 1.758}, "bond_order": 0.94, "relaxed_force_constant_N_per_m": 160, "ligand's_intrinsic_charge_e": -0.17}], "angles_degrees": {"H–In–H": [121]}, "centre's_charge_e": {"intrinsic": 0.35, "Bader": 0.72}, "centre's_intrinsic_spin_population": 0.8, "dipole_moment_D": 0.42, "highest_filled_level_eV": -5.42, "orbital_gap_eV": 2.86, "zero_point_energy_kJ_per_mol": 23.4, "entropy_at_298_K_J_per_mol_K": 234, "strongest_harmonic_infrared_bands_[cm⁻¹,km/mol]": [[605, 144], [1625, 130], [1686, 473]], "atoms_Å": "In 0.000 0.000 0.000; H 0.752 0.451 -1.524; H 0.871 -0.969 1.181"}}, {"species": "NCO", "name": "the neutral radical of the isocyanato ligand", "formula": "CNO", "smiles": "[N]=C=O", "spin": "doublet", "⟨S²⟩_in_ωB97M-V": 0.764}], "run_times": ["search over shapes, conformers and spins, with the learned potential OrbMol-v2, 3 runs (3 to 6 atoms): 9 to 29 s each on 4 vCPUs (AMD EPYC).", "PBE0-D3(BJ) relaxations and vibrations, in the DFT code, 3 runs (3 to 6 atoms): 54 to 229 s each on 4 vCPUs (AMD EPYC, Intel Xeon).", "single points in four functionals, with PBE0's charges and bond orders, in the DFT code, 3 runs (3 to 6 atoms): 19 to 44 s each on 4 vCPUs (AMD EPYC).", "PBE0 single points without and with spin–orbit coupling, in the DFT code, 3 runs (3 to 6 atoms): 6 to 14 s each on 4 vCPUs (AMD EPYC).", "CCSD(T) in a triple-zeta basis, and MP2 in a quadruple-zeta one, in the DFT code (6 atoms): 20 s on 8 vCPUs (AMD EPYC).", "CCSD(T) in a triple-zeta basis, and MP2 in a quadruple-zeta one, in the DFT code, 2 runs (3 atoms): 17 to 20 s each on 4 vCPUs (AMD EPYC).", "PBE0-D3(BJ) single points of the two unrelaxed fragments, in the DFT code (3 atoms): 9 s on 4 vCPUs (AMD EPYC)."]}